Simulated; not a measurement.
{"formula": "GaTaO4", "space_group": "P2/c", "property": "quasiparticle band gap", "method": {"name": "G₀W₀ from r²SCAN, without phonons or spin–orbit coupling, but for the values that name the coupling", "program": "dft", "known_error": "In our tests on 47 oxides of early transition metals, G₀W₀ from r²SCAN was nearly always too wide: by 0.3 eV on average against ten band gaps, and by 1.2 against 37 edges of absorption. With Ti, V or Cr that is probably partly because our basis is incomplete."}, "notes": ["For the gap with spin–orbit coupling, each band edge is moved as the coupling moves it in r²SCAN.", "Excitons absorb light below this gap: by some tens of meV in a covalent semiconductor, by up to several tenths of an eV in an oxide, and by 1 to 4 eV where molecular ions or separate groups, such as NO₂⁻ or VO₄³⁻, hold them.", "The DFT code gives the quasiparticle levels, and our own scripts extrapolate them in plane waves and k-points and interpolate them onto a denser mesh of k-points.", "Coordinates of k are in the reciprocal axes of the conventional cell."], "caution": "Some of these results are doubtful; see the notes after them.", "structure": {"cell": {"a": 4.595, "b": 5.574, "c": 4.966, "beta": 90.53}, "sites": [["Ga", "2e", 0, 0.1617, 0.25], ["Ta", "2f", 0.5, 0.6797, 0.25], ["O", "4g", 0.229, 0.1139, 0.9207], ["O", "4g", 0.2718, 0.386, 0.4194]], "relaxed_in": "r²SCAN", "starting_structure": "a calculated one from the Materials Cloud three-dimensional crystals database, as copied in the data set Massive Atomic Diversity"}, "values": {"band_gap_eV": 5.61, "gap_type": "indirect", "valence_top_at": "Γ", "conduction_bottom_at": "near k = (0.1, 0.01, −0.47)", "least_direct_gap_eV": 5.8, "least_direct_gap_at": "near k = (0.1, 0.03, −0.43)", "numerical_error_eV": 0.08, "quasiparticle_weight_at_valence_top": 0.77, "quasiparticle_weight_at_conduction_bottom": 0.82, "gap_between_the_same_states_in_r²SCAN_eV": 4.1, "gap_between_the_same_states_with_bare_exchange_eV": 14.1, "band_gap_with_spin_orbit_eV": 5.59, "least_direct_gap_with_spin_orbit_eV": 5.77}, "measured": ["Measured: band gap 4.61 eV (powder, diffuse reflectance)."], "ground_state": {"method": "r²SCAN", "program": "dft", "energy_above_hull_meV_per_atom": 0, "band_gap_eV": 4.09, "band_gap_with_spin_orbit_eV": 4.08, "magnetic_order": "none"}, "notes_on_the_results": {"notes": ["In r²SCAN the valence-band top is at a point near k = (0.37, 0, −0.1), where G₀W₀'s band is too near its own top to tell which is higher.", "On 54 k-points, with the screening and the empty bands cut off at 100 eV, G₀W₀'s gap is an unconverged 5.30 eV. Extrapolating the mesh, from 32 and 54 points, changes that by 0.00 eV. Extrapolating the basis, by runs with harder PAW files and cutoffs of up to 260 eV on a coarser mesh, and by a remainder that is fitted to higher cutoffs in small cells, changes it by +0.31 eV. An edge lies between the mesh's points, where the correction is interpolated. The numerical error is about ±0.08 eV, mostly from the basis.", "Spin–orbit coupling changes r²SCAN's gap by under 0.02 eV."]}, "run_times": {"this_property": ["G₀W₀@r²SCAN quasiparticle energies with their ground state, 5 runs (12 atoms): from 21 s (4 k-points, 339 bands, 100 eV screening cutoff) to 12 min (4 k-points, 1,283 bands, 260 eV screening cutoff) on 4 vCPUs (AMD EPYC), summing to 18 min.", "G₀W₀@r²SCAN quasiparticle energies with their ground state (12 atoms, 54 k-points, 339 bands, 100 eV screening cutoff): 6.2 min on 16 vCPUs (AMD EPYC).", "r²SCAN single point with band energies, 2 runs (12 atoms, 72 k-points): 5 s (bands at 26 k-points) and 5 s (bands at 5 k-points) on 4 vCPUs (AMD EPYC).", "r²SCAN+SOC single point with band energies (12 atoms, 72 k-points, with a search for the band edges): 2.6 min on 16 vCPUs (AMD EPYC).", "Together these used 3.6 vCPU-hours."]}}